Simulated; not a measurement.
{"formula": "ScZrRhZn", "space_group": "P4mm", "property": "optical response and colour of a metal", "method": {"name": "r²SCAN", "program": "dft", "known_error": "In our tests on 21 metals, its reflectance near 633 nm missed the measured one by 4 percentage points in the median, but by 19 to 28 in copper, TiN and AuAl₂, and in an earlier test by 38 in VN."}, "notes": ["The spectrum is that of independent particles, without local fields or spin–orbit coupling. The free electrons' damping isn't calculated, but taken as 0.1 eV. The transitions between bands are smeared by 0.1 eV, and their lifetimes, which would smooth peaks and dips, are left out.", "A reflectance is a flat surface's at normal incidence, and the colour is that of its mirror reflection in daylight. They and ε are means over polarisations. The film is free-standing and has that mean ε, and the sunlight is AM1.5G. The sphere is far smaller than the wavelength, and a value for a range is a mean over photon energy.", "The lowest plasmon is taken as the first energy at which ε₁ rises through zero with an ε₂ under 2, or under 5 if that zero is sharp. The strongest peak of energy loss can lie far higher. Over 8 eV ε₁ often grazes zero, so the plasmon can be many eV wide, and another zero could have counted. Its energy hasn't been tested against measurement."], "values": {"unscreened_plasma_energy_of_free_electrons_eV": 3.82, "least_unscreened_plasma_energy_over_polarisations_eV": 3.11, "polarisation_of_plasmon_and_onset": "across c", "lowest_plasmon_eV": 13.04, "interband_onset_eV": null, "reflectance_percent": {"450 nm": 46, "550 nm": 54, "633 nm": 56, "650 nm": 56}, "permittivity_at_633_nm": {"ε1": -1.7, "ε2": 22}, "interband_ε2": {"0.5 eV": 31, "0.75 eV": 28, "1 eV": 32, "1.25 eV": 37, "1.5 eV": 26, "2 eV": 21, "3 eV": 9.3, "5 eV": 9.4}, "plasmonic_quality_−ε1/ε2_at_633_nm": 0.08, "colour_CIELAB": {"L*": 78, "a*": -2, "b*": 8, "C*": 8}, "sunlight_absorbed_by_an_opaque_piece_percent": 44, "daylight_through_a_10_nm_film_percent": 25, "width_of_hyperbolic_range_eV": 0.0, "absorption_of_a_small_sphere_in_water_um2_per_um3": {"400 to 700 nm": 18, "700 to 1350 nm": 5.1}, "mean_interband_ε2_from_800_to_2500_nm": 30}, "structure": {"cell": {"a": 3.259, "c": 6.684}, "sites": [["Sc", "1a", 0, 0, 0], ["Zr", "1a", 0, 0, 0.487], ["Rh", "1b", 0.5, 0.5, 0.2423], ["Zn", "1b", 0.5, 0.5, 0.7458]], "relaxed_in": "r²SCAN", "starting_structure": "a calculated one from the Alexandria database"}, "ground_state": {"method": "r²SCAN", "program": "dft", "energy_above_hull_meV_per_atom": 60, "magnetic_order": "none"}, "notes_on_the_results": {"notes": ["The free electrons' plasma energy is 3.82 eV (4.1 across c and 3.1 along c). The plasmon is given for light polarised across c, where the crystal conducts best. That polarisation's ε₁ first rises through zero at 0.92 eV, but with an ε₂ of 33 that is too damped to count as a plasmon. The lowest zero that is sharp, or has little loss, is the plasmon at 13.04 eV.", "Up to 8 eV, the mean ε₂ of the transitions between bands has local peaks of 37 at 1.2 eV and 14 at 4.4 eV. For light polarised across c, the ε₂ of the transitions between bands is already over 1 at 0.3 eV, the lowest energy that is looked at, so no onset is given. A clear window, in which it stays under 1 just above the plasmon, is looked for only where the plasmon lies under 5 eV.", "At 633 nm, by axis, ε is 0.14 + 21i across c and −5.5 + 24i along c. Depending on the polarisation, it reflects 54% across c and 61% along c, a contrast of 7 points.", "Between 0.5 and 5 eV, a small sphere of it in water absorbs with its most prominent peak at 2.96 eV, where its cross-section for each volume is 28 μm² per μm³ and ε is 0.05 + 7.2i for the polarisation that absorbs most. By 5 eV that cross-section has risen further, to 57. The sphere's plasmon needs ε₁ near −3.5 and a small ε₂.", "From 0.55 eV to 0.92 eV, ε₁ is negative for one polarisation and positive for another, and that is the widest of several such stretches. But to count as hyperbolic it has to be larger in size than ε₂ in both, and no such range is 0.05 eV wide. Within that stretch it comes nearest at 0.65 eV, where ε is −16 + 31i across c and 14 + 25i along c."]}, "run_times": {"this_property": ["r²SCAN single point with independent-particle optics (4 atoms, 800 k-points, 400-point k-mesh for the optics, 65 bands, k·p interpolation between the k-points): 36 s on 4 vCPUs (AMD EPYC)."]}}